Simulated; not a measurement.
{"material": "amorphous SiO₂/largely crystalline HfO₂ with an oxide layer of 50% P and 50% Zr", "family": "dipole layers between amorphous silica and largely crystalline hafnia", "design": {"dopant": "Zr", "codopant": "P", "share": 50}, "added_cations_1e14_per_cm2": {"P": 3.63, "Zr": 3.63}, "method": "Learned potentials made this structure. NEP89 quenched the two films, and PET-MAD relaxed them, and then, with every mass set to 25 u, melted the middle of the stack at 5000 K, held it at 3200 K for 4.5 ps, cooled it to 1400 K in 9 ps and then to 100 K, and relaxed it. r²SCAN at 500 eV (PAW, Γ point, dipole correction) then relaxed it for up to 12 steps, towards 0.12 eV/Å. Atoms tagged 0 stayed where the potentials put them, and those tagged 2 moved as one body. The undoped stacks' and crystalline oxides' values were calculated beforehand in the DFT code, with the same PAW files. A threshold shift is the vacuum step of a blank, which is the same stack with a layer of HfO₂, less this stack's. In trials with P alone, no chain of bonds joined the silica to the hafnia in 3 of 16 cells. The shift of such a cell is that of two separate faces with the oxide between them, and not of a bonded gate stack.", "check_against_measurements": "This method missed its check: for six elements, differences between mean shifts were 0.32 V off, where 0.25 was allowed and predicting no change gives 0.44. That supports a large change's direction, and not its size. The other quantities are unchecked. No measured shift was compared for P. No measured shift was compared for Zr.", "limits": "There is no silicon channel, gate metal or fixed charge, and the layer was put at the interface by hand. The potentials have no explicit long-range electrostatics. PET-MAD's energies favour large dipoles more than r²SCAN's do, so it probably exaggerates differences between layers. The slab's free faces can set its gap. The melt's height is fixed by an assumed volume for each oxide, which the added thickness mostly repeats.", "note": "This is one small glass. Its step scatters from glass to glass by 0.6 to 1.2 V, depending on the layer, so only the mean of many is a prediction. A state's shares are as the DFT code divides it among the atoms, and another division would give other shares.", "zero_of_the_shifts": "The blank only adds HfO₂ to HfO₂, which should shift nothing, yet its vacuum step lies 0.26 ± 0.05 V from that of the stack with no layer, for an unknown cause. So the zero of these shifts is unsure by about that much, and those from the blank were mostly more negative than the measured ones.", "threshold_shift_of_all_cells_V": {"mean": -0.347, "standard_error": 0.082, "cells": 127, "mean_from_the_stack_with_no_layer": -0.082}, "r2SCAN": {"vacuum_step_hafnia_less_silica_eV": -0.835, "slab_gap_eV": 3.979, "highest_filled_state_shares": {"O": 0.94, "Si": 0.0, "Hf": 0.06, "P": 0.0, "Zr": 0.0}, "lowest_empty_state_shares": {"O": 0.39, "Si": 0.0, "Hf": 0.52, "P": 0.0, "Zr": 0.08}, "threshold_shift_V": -0.131, "largest_force_left_eV_per_angstrom": 0.111, "dopants": {"P": {"effective_coordination_number": 3.96, "oxygen_bond_angstrom": 1.535, "share_of_its_oxygens_on_Si": 0.25, "share_of_its_oxygens_on_Hf": 0.44}, "Zr": {"effective_coordination_number": 5.35, "oxygen_bond_angstrom": 2.062, "share_of_its_oxygens_on_Si": 0.23, "share_of_its_oxygens_on_Hf": 0.59}}, "Si_O_Si_bridges": 43, "oxygens_on_one_Si": 10, "O_O_bonds": 0}, "HSE06_on_that_structure": {"vacuum_step_hafnia_less_silica_eV": -0.904, "slab_gap_eV": 5.066}, "structure_from_the_learned_potentials": {"cell_angstrom": [10.5, 10.5, 30.0], "elements": "O Si Si Si O O O Si O O O O O O O Si O O Si Si O O Si O O Si O O Si O Si O Si O Si O O O Si O O O O O Si Si O O O Si O O O O Si O O Si O O O O O Si O Si O Si Si Si O O O O Hf O O O Hf Hf O Hf O Hf Hf O O Hf O O O O Hf O O O O Hf Hf O O O Hf O O Hf O O O O Hf O Hf Hf O O Hf Hf Hf O O O O O O O O O Hf O O Hf Hf Hf Hf O O O O Hf O O O O P O O O O O O O O O O O O O O Zr Zr O P Zr P O O Zr P O", "tags": "00010101100101010011101101110001011110000001000010010101011110101100010112121211111222221212111212222222112122211212121121221211112122121122211111111111111111111111111111", "positions_angstrom": [[7.743, 0.365, 5.717], [9.655, 6.299, 8.336], [7.18, 1.645, 6.592], [9.178, 7.244, 11.231], [1.966, 5.513, 5.919], [2.332, 3.54, 9.744], [10.245, 7.582, 7.551], [2.387, 8.767, 10.426], [3.725, 6.145, 14.29], [6.762, 8.245, 5.523], [7.498, 1.3, 8.17], [0.026, 2.635, 10.813], [8.402, 5.485, 7.685], [0.006, 10.411, 18.53], [0.429, 5.288, 8.258], [9.792, 2.045, 12.174], [3.124, 0.401, 6.944], [3.268, 7.054, 7.682], [8.253, 10.028, 11.484], [3.593, 5.124, 13.073], [7.888, 6.976, 12.159], [9.973, 4.476, 5.966], [4.732, 7.174, 11.15], [5.554, 7.813, 12.394], [5.882, 6.712, 7.51], [1.246, 6.41, 12.212], [9.426, 8.877, 11.252], [7.214, 9.942, 10.241], [1.796, 0.036, 7.814], [5.55, 1.588, 6.393], [4.544, 6.226, 8.268], [8.607, 1.077, 11.604], [3.195, 3.532, 8.36], [9.032, 6.793, 9.715], [2.53, 7.89, 18.766], [9.353, 3.068, 13.315], [1.174, 7.168, 13.713], [1.057, 1.199, 8.708], [6.973, 10.341, 8.719], [4.412, 6.795, 5.383], [4.245, 4.676, 7.886], [9.366, 8.758, 5.531], [4.045, 2.17, 8.469], [3.331, 0.428, 16.168], [7.913, 9.271, 6.112], [8.308, 4.665, 6.288], [7.144, 5.593, 5.484], [2.264, 9.379, 8.859], [3.299, 7.824, 17.272], [2.872, 6.86, 6.104], [5.365, 10.351, 8.361], [5.121, 6.514, 9.737], [7.734, 9.245, 7.76], [1.876, 9.635, 11.711], [6.051, 6.814, 5.898], [4.221, 5.786, 11.777], [7.751, 3.126, 6.262], [7.004, 8.013, 13.012], [7.484, 9.538, 12.826], [0.297, 0.94, 12.826], [1.758, 7.29, 10.917], [1.903, 3.441, 7.348], [10.215, 6.178, 11.86], [0.908, 4.65, 6.825], [3.946, 8.499, 10.663], [1.797, 0.58, 12.421], [0.64, 10.018, 6.842], [0.274, 8.526, 6.351], [4.538, 0.976, 7.511], [1.406, 2.214, 10.047], [1.712, 7.989, 5.713], [2.024, 5.025, 12.592], [3.671, 3.746, 20.457], [2.186, 5.809, 22.795], [9.601, 2.192, 20.494], [10.159, 2.314, 22.589], [7.921, 4.415, 16.826], [2.187, 9.31, 22.798], [2.153, 2.314, 20.225], [1.335, 3.852, 17.456], [2.529, 2.671, 15.639], [7.093, 7.52, 19.246], [3.265, 4.595, 17.476], [3.653, 9.308, 24.196], [6.317, 0.565, 23.094], [7.432, 2.316, 22.796], [4.904, 5.814, 22.612], [6.317, 7.563, 23.094], [0.954, 0.757, 20.946], [4.948, 0.562, 24.568], [3.195, 6.773, 19.765], [7.763, 4.065, 24.612], [7.549, 4.241, 18.769], [3.203, 9.34, 19.223], [8.837, 4.037, 20.495], [7.43, 9.315, 22.799], [5.962, 5.83, 18.994], [3.652, 2.308, 24.196], [8.909, 2.313, 24.176], [10.202, 7.564, 24.543], [7.761, 0.566, 24.611], [10.158, 5.813, 22.589], [3.652, 5.808, 24.194], [4.904, 9.314, 22.613], [8.391, 2.263, 18.651], [4.355, 2.671, 17.126], [2.504, 7.558, 24.612], [6.15, 0.558, 20.943], [2.505, 4.059, 24.612], [4.948, 7.56, 24.569], [1.073, 0.559, 23.077], [3.669, 0.996, 20.634], [9.752, 1.392, 17.378], [1.073, 4.058, 23.074], [0.963, 8.062, 18.511], [2.504, 0.558, 24.617], [4.642, 5.536, 20.484], [8.909, 5.812, 24.176], [10.258, 5.632, 20.348], [0.935, 3.89, 20.998], [10.203, 4.06, 24.545], [8.888, 0.406, 20.818], [10.2, 0.563, 24.544], [4.948, 4.062, 24.57], [10.22, 3.166, 16.293], [4.905, 2.315, 22.613], [8.792, 8.632, 19.314], [4.932, 0.983, 18.263], [10.243, 9.514, 20.432], [8.546, 6.081, 19.271], [2.187, 2.307, 22.798], [4.795, 9.652, 20.546], [1.072, 7.56, 23.074], [8.908, 9.313, 24.176], [5.251, 2.293, 20.305], [7.432, 5.814, 22.797], [0.072, 7.85, 15.799], [6.167, 4.034, 20.965], [7.763, 7.563, 24.611], [6.317, 4.064, 23.095], [10.158, 9.313, 22.589], [2.69, 2.391, 18.278], [0.428, 2.477, 18.899], [0.662, 5.206, 18.636], [6.618, 7.923, 16.008], [7.739, 7.83, 17.06], [2.566, 0.768, 13.875], [1.53, 5.77, 15.86], [5.713, 3.274, 18.508], [5.654, 6.82, 16.346], [5.772, 9.029, 18.823], [6.867, 3.862, 14.172], [0.87, 0.766, 15.857], [5.893, 9.265, 16.004], [2.33, 1.526, 11.224], [4.424, 3.741, 13.458], [5.956, 7.652, 20.961], [0.465, 7.532, 20.991], [8.864, 10.35, 16.57], [4.457, 9.778, 17.415], [3.753, 6.062, 16.251], [9.823, 5.747, 14.7], [2.23, 1.176, 15.374], [8.807, 4.055, 15.066], [0.532, 6.628, 15.049], [5.02, 4.341, 15.831], [5.336, 2.092, 15.232], [9.731, 8.816, 17.438], [5.476, 3.481, 14.627], [7.207, 7.647, 14.595]]}, "structure_after_r2SCAN": {"cell_angstrom": [10.5, 10.5, 30.0], "elements": "O Si Si Si O O O Si O O O O O O O Si O O Si Si O O Si O O Si O O Si O Si O Si O Si O O O Si O O O O O Si Si O O O Si O O O O Si O O Si O O O O O Si O Si O Si Si Si O O O O Hf O O O Hf Hf O Hf O Hf Hf O O Hf O O O O Hf O O O O Hf Hf O O O Hf O O Hf O O O O Hf O Hf Hf O O Hf Hf Hf O O O O O O O O O Hf O O Hf Hf Hf Hf O O O O Hf O O O O P O O O O O O O O O O O O O O Zr Zr O P Zr P O O Zr P O", "tags": "00010101100101010011101101110001011110000001000010010101011110101100010112121211111222221212111212222222112122211212121121221211112122121122211111111111111111111111111111", "positions_angstrom": [[7.743, 0.365, 5.717], [9.655, 6.299, 8.336], [7.18, 1.645, 6.592], [9.062, 7.269, 11.185], [1.966, 5.513, 5.919], [2.32, 3.538, 9.736], [10.245, 7.582, 7.551], [2.278, 8.715, 10.388], [3.552, 6.005, 14.114], [6.762, 8.245, 5.523], [7.498, 1.3, 8.17], [-0.05, 2.624, 10.714], [8.402, 5.485, 7.685], [-0.245, 10.355, 18.285], [0.429, 5.288, 8.258], [9.692, 2.058, 12.069], [3.124, 0.401, 6.944], [3.268, 7.054, 7.682], [8.146, 10.021, 11.501], [3.403, 4.995, 12.894], [7.688, 6.987, 11.966], [9.973, 4.476, 5.966], [4.608, 7.106, 11.127], [5.357, 7.687, 12.439], [5.882, 6.712, 7.51], [1.096, 6.339, 12.089], [9.338, 8.888, 11.319], [7.159, 9.902, 10.226], [1.796, 0.036, 7.814], [5.55, 1.588, 6.393], [4.544, 6.226, 8.268], [8.487, 1.075, 11.577], [3.195, 3.532, 8.36], [9.004, 6.881, 9.652], [2.344, 7.825, 18.524], [9.247, 3.123, 13.157], [1.077, 7.111, 13.572], [1.057, 1.199, 8.708], [6.973, 10.341, 8.719], [4.412, 6.795, 5.383], [4.245, 4.676, 7.886], [9.366, 8.758, 5.531], [4.045, 2.17, 8.469], [3.168, 0.432, 16.048], [7.913, 9.271, 6.112], [8.308, 4.665, 6.288], [7.144, 5.593, 5.484], [2.264, 9.379, 8.859], [3.104, 7.75, 17.029], [2.872, 6.86, 6.104], [5.365, 10.351, 8.361], [5.143, 6.545, 9.722], [7.734, 9.245, 7.76], [1.708, 9.594, 11.622], [6.051, 6.814, 5.898], [4.001, 5.701, 11.6], [7.751, 3.126, 6.262], [6.843, 7.966, 12.918], [7.291, 9.507, 12.783], [0.187, 0.957, 12.736], [1.6, 7.24, 10.803], [1.903, 3.441, 7.348], [10.043, 6.152, 11.806], [0.908, 4.65, 6.825], [3.821, 8.433, 10.676], [1.669, 0.534, 12.327], [0.64, 10.018, 6.842], [0.274, 8.526, 6.351], [4.538, 0.976, 7.511], [1.369, 2.224, 10.017], [1.712, 7.989, 5.713], [1.825, 4.917, 12.432], [3.495, 3.639, 20.229], [1.999, 5.688, 22.54], [9.433, 2.077, 20.245], [9.972, 2.193, 22.334], [7.728, 4.354, 16.641], [2.0, 9.189, 22.543], [1.983, 2.204, 19.986], [1.152, 3.758, 17.233], [2.33, 2.627, 15.419], [6.92, 7.416, 19.031], [3.097, 4.492, 17.278], [3.466, 9.188, 23.941], [6.13, 0.445, 22.839], [7.246, 2.196, 22.541], [4.718, 5.694, 22.356], [6.13, 7.442, 22.839], [0.777, 0.646, 20.681], [4.761, 0.442, 24.313], [3.03, 6.703, 19.507], [7.576, 3.945, 24.357], [7.346, 4.146, 18.592], [3.032, 9.267, 18.974], [8.665, 3.92, 20.266], [7.243, 9.194, 22.544], [5.783, 5.731, 18.753], [3.466, 2.187, 23.941], [8.723, 2.193, 23.921], [10.015, 7.443, 24.288], [7.574, 0.446, 24.356], [9.971, 5.692, 22.334], [3.465, 5.688, 23.938], [4.718, 9.193, 22.358], [8.187, 2.158, 18.431], [4.181, 2.551, 16.901], [2.318, 7.437, 24.357], [5.965, 0.43, 20.688], [2.318, 3.938, 24.356], [4.761, 7.439, 24.314], [0.886, 0.438, 22.822], [3.492, 0.884, 20.387], [9.518, 1.328, 17.129], [0.886, 3.938, 22.819], [0.775, 8.047, 18.324], [2.317, 0.437, 24.362], [4.456, 5.428, 20.23], [8.723, 5.692, 23.921], [10.077, 5.52, 20.105], [0.744, 3.764, 20.741], [10.016, 3.94, 24.29], [8.724, 0.3, 20.592], [10.013, 0.442, 24.289], [4.761, 3.941, 24.315], [10.017, 3.11, 16.065], [4.719, 2.195, 22.358], [8.613, 8.526, 19.105], [4.8, 0.868, 18.053], [10.077, 9.401, 20.188], [8.359, 5.975, 19.068], [2.001, 2.186, 22.543], [4.613, 9.534, 20.306], [0.885, 7.439, 22.819], [8.722, 9.192, 23.921], [5.07, 2.168, 20.054], [7.245, 5.693, 22.542], [-0.006, 7.858, 15.621], [5.997, 3.924, 20.693], [7.576, 7.442, 24.356], [6.13, 3.944, 22.84], [9.971, 9.192, 22.334], [2.541, 2.296, 18.064], [0.253, 2.384, 18.62], [0.483, 5.13, 18.391], [6.459, 7.812, 15.825], [7.568, 7.737, 16.887], [2.445, 0.653, 13.763], [1.372, 5.709, 15.696], [5.524, 3.172, 18.269], [5.49, 6.716, 16.151], [5.588, 8.908, 18.586], [6.7, 3.771, 13.959], [0.699, 0.702, 15.689], [5.739, 9.153, 15.765], [2.26, 1.504, 11.184], [4.264, 3.626, 13.237], [5.768, 7.533, 20.719], [0.298, 7.406, 20.748], [8.654, 10.277, 16.299], [4.307, 9.678, 17.19], [3.588, 5.952, 16.07], [9.655, 5.767, 14.567], [2.056, 1.121, 15.221], [8.624, 4.066, 14.893], [0.399, 6.598, 14.9], [4.846, 4.224, 15.617], [5.175, 1.978, 14.995], [9.526, 8.766, 17.209], [5.314, 3.374, 14.413], [7.127, 7.513, 14.456]]}, "run_times": ["melt and quench of 2 cells with the learned potential PET-MAD, 64 runs (170 atoms): 2,089 to 5,265 s each on 4 vCPUs (AMD EPYC, Intel Xeon).", "r²SCAN relaxation, 128 runs (170 atoms): 126 to 1,198 s each on 16 vCPUs (AMD EPYC, Intel Xeon).", "HSE06 single point, 4 runs (170 atoms): 763 to 935 s each on 16 vCPUs (Intel Xeon)."]}